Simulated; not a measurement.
{"formula": "La2TeS2", "space_group": "Immm", "property": "lattice thermal conductivity", "of": {"temperature_K": 300}, "method": {"name": "the phonons' Boltzmann equation with three-phonon, four-phonon and isotope scattering, and wave-like tunnelling between branches, on forces from r²SCAN+rVV10", "program": "The DFT code, phono3py 4.13 and FourPhonon 1.3, with our own scripts for the force constants", "known_error": "In our test of r²SCAN near 300 K on 7 crystals with such strongly damped phonons, it was typically a factor of 1.4 from the measured value, and mostly too low."}, "notes": ["The crystal is taken as perfectly ordered, and any mixing of its elements on one kind of site, as in a solid solution, would usually lower the conductivity, and greatly if their masses differ widely.", "The conductivity is a mean over directions, for the perfect lattice as it is at 0 K, whether or not that survives to this temperature.", "The force constants were fitted to the forces in 138 randomly displaced supercells, with Born charges found by perturbation theory with r²SCAN.", "The strongest bonds set the cubic forces' share, which says little of a loosely held atom.", "The carriers' medians are weighted by the heat that each mode carries, and that of the free path needn't be the product of the other two. These medians follow whichever modes still carry the heat, so more scattering can raise them.", "The carriers' speed along a direction is only its part that way, and the figures that name no direction are of the mean.", "Branches are counted from the lowest at each wavevector.", "The phonons' mesh has 2,550 wavevectors, and a listed mode's share of the heat is that of all its equivalent wavevectors together. The modes nearest Γ also stand for the longer waves that the mesh misses, so their shares, and those of the lowest frequencies, depend on the mesh. The four-phonon rates are sampled at random, so the lifetime and share of a mode that is scattered mostly that way can be far off.", "Tunnelling between branches is in the conductivity, and is left out of the shares of the heat and of the medians.", "Wavevectors q are in the reciprocal axes of the conventional cell.", "The values leave out spin–orbit coupling.", "The remaining notes are on the crystal's structure and ground state.", "The gap in r²SCAN+rVV10 is typically 20 to 30% too narrow, by our tests."], "caution": "Some of these results are doubtful; see the notes after them.", "structure": {"cell": {"a": 4.492, "b": 5.508, "c": 14.428}, "sites": [["La", "4i", 0, 0, 0.1619], ["Te", "2b", 0, 0.5, 0.5], ["S", "4j", 0.5, 0, 0.286]], "relaxed_in": "r²SCAN+rVV10", "starting_structure": "a calculated one from the Alexandria database"}, "values": {"conductivity_W_per_m_K": 3.2, "conductivity_by_axis_W_per_m_K": {"a": 4.2, "b": 3.4, "c": 2.0}, "isotopically_pure_conductivity_W_per_m_K": 3.2, "conductivity_in_100_nm_grains_W_per_m_K": 2.3, "conductivity_by_axis_within_one_100_nm_grain_W_per_m_K": {"a": 3.1, "b": 2.5, "c": 1.4}, "frequency_below_which_heat_is_carried_in_100_nm_grains_cm-1": {"50%": 71, "90%": 224}, "percent_of_heat_by_the_lowest_three_branches_in_100_nm_grains": 46, "lattice_thermal_diffusivity_mm2_per_s": 2.9, "isochoric_heat_capacity_MJ_per_m3_K": 1.1, "heat_carriers": {"median_free_path_nm": 15, "median_speed_km_per_s": 2.0, "median_lifetime_ps": 7.2, "percent_of_heat_capacity_that_carries_half_the_heat": 5.9}, "heat_carriers_along_the_best_direction": {"median_speed_km_per_s": 1.6, "median_lifetime_ps": 8.7, "percent_of_heat_capacity_that_carries_half_the_heat": 2.9}, "heat_carriers_along_the_worst_direction": {"median_speed_km_per_s": 1.5, "median_lifetime_ps": 7.4, "percent_of_heat_capacity_that_carries_half_the_heat": 1.2}, "frequency_below_which_heat_is_carried_cm-1": {"50%": 59, "90%": 208}, "percent_of_heat_by_frequency_cm-1": {"0 to 50": 40, "50 to 100": 37, "100 to 150": 9, "150 to 200": 2, "200 to 250": 5, "250 to 300": 6}, "percent_of_heat_by_branch": {"1": 7, "2": 35, "3": 16, "4": 12, "5": 8, "6": 4, "7 to 15": 18}, "modes_that_carry_the_most_heat": [{"branch": 2, "at": "q = (0, 1/15, 0)", "equivalent_wavevectors": 2, "frequency_cm-1": 8, "speed_km_per_s": 2.1, "lifetime_ps": 1200, "percent_of_heat": 5.1}, {"branch": 2, "at": "q = (1/17, 0, 1/5)", "equivalent_wavevectors": 4, "frequency_cm-1": 14, "speed_km_per_s": 2.1, "lifetime_ps": 590, "percent_of_heat": 4.8}, {"branch": 1, "at": "q = (1/17, 0, 0)", "equivalent_wavevectors": 2, "frequency_cm-1": 9, "speed_km_per_s": 2.0, "lifetime_ps": 430, "percent_of_heat": 1.9}, {"branch": 1, "at": "q = (1/17, 0, 1/5)", "equivalent_wavevectors": 4, "frequency_cm-1": 10, "speed_km_per_s": 1.8, "lifetime_ps": 230, "percent_of_heat": 1.5}, {"branch": 2, "at": "q = (1/17, 1/15, 0)", "equivalent_wavevectors": 4, "frequency_cm-1": 14, "speed_km_per_s": 2.0, "lifetime_ps": 170, "percent_of_heat": 1.2}, {"branch": 2, "at": "q = (1/17, 1/15, 1/5)", "equivalent_wavevectors": 8, "frequency_cm-1": 16, "speed_km_per_s": 1.9, "lifetime_ps": 88, "percent_of_heat": 1.1}, {"branch": 1, "at": "q = (0, 1/15, 1/5)", "equivalent_wavevectors": 4, "frequency_cm-1": 12, "speed_km_per_s": 1.8, "lifetime_ps": 140, "percent_of_heat": 0.8}, {"branch": 3, "at": "q = (1/17, 0, 0)", "equivalent_wavevectors": 2, "frequency_cm-1": 19, "speed_km_per_s": 4.3, "lifetime_ps": 40, "percent_of_heat": 0.8}], "heat_capacity_weighted_anharmonic_linewidth_percent_of_frequency": 6.7, "that_linewidth_without_four_phonon_scattering_percent": 1.2, "cubic_forces_at_classical_thermal_displacements_percent_of_harmonic": 18, "four_phonon_percent_of_heat_carrying_phonons_scattering": 25, "tunnelling_percent_of_conductivity": 3}, "ground_state": {"method": "r²SCAN+rVV10", "program": "dft", "energy_above_hull_meV_per_atom": 106, "magnetic_order": "none"}, "notes_on_the_results": {"notes": ["The conductivity would be 71% higher without four-phonon scattering, and 1% lower in the relaxation-time approximation. The rise without four-phonon scattering is more than those collisions' share suggests, partly since it rests on modes with little other scattering, which are sampled coarsely.", "Our own correction for the longest sound waves, which phono3py's mesh samples poorly, gives 7% of the conductivity.", "The grains' walls are taken to scatter every phonon. The conductivity in grains includes 0.09 W/(m K) of tunnelling, which was calculated again with the walls' scattering added to the modes' widths. The values by axis within one grain include tunnelling.", "By the fitted force constants, the lowest optical mode at Γ is 29 cm⁻¹, moving the atoms mostly along b, with 73% of its kinetic energy on Te and 22% on La; and the lowest mode of the waves that double the cell, at the zone-boundary point q = (0, 0, 1), is 13 cm⁻¹, moving the atoms mostly along b, with 82% of its kinetic energy on La and 18% on S. Under 40 cm⁻¹ the fit can be off by tens of cm⁻¹, and can hide a weak instability. A mode can be low because its atoms are heavy, so these shares needn't show which atom is held most loosely.", "At 300 K its phonons are strongly damped. Heat then also shifts their frequencies, which is left out, and can change the value by a third or more.", "A separate calculation of its harmonic spectrum, by frozen waves, found no imaginary mode at its own wavevectors.", "The remaining notes are on the crystal's structure and ground state.", "The crystal lies 106 meV per atom above another structure of this formula, one built by analogy with a form of Nd₂TeS₂, in space group P-3m1."]}, "run_times": {"this_property": ["Drawing of randomly displaced supercells: 1 s on 4 vCPUs (Intel Xeon).", "r²SCAN+rVV10 single point, 68 runs: from 8 s (30 atoms, 6 k-points) to 50 s (30 atoms, 3×3×3 k-mesh) on 16 vCPUs (Intel Xeon), summing to 19 min.", "r²SCAN+rVV10 single point, 74 runs: from 19 s (20 atoms, 6 k-points) to 48 s (25 atoms, 8 k-points) on 4 vCPUs (Intel Xeon), summing to 40 min.", "r²SCAN DFPT permittivity and Born charges with their ground state (5 atoms, 80 k-points, further k-points of its own for the field's response): 64 s on 4 vCPUs (Intel Xeon).", "phono3py and FourPhonon, phonon Boltzmann transport with three-phonon scattering and randomly sampled four-phonon processes, after a fit of force constants to given forces (5 atoms, 2,550 three-phonon q-points): 8.3 min on 16 vCPUs (AMD EPYC).", "Together these used 10 vCPU-hours."]}}